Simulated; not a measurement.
{"fragment": "Nb(CH3O)", "formula": "NbCH3O", "face": "NbSi₂(10-12)", "about": "Part of a network of reactions for the thermal atomic layer deposition of NbSi2 on itself. The slab was cut from the crystal at rev-vdW-DF2's lattice (a = 4.810, c = 6.607 Å), and is 7.6 Å thick, with its lowest 52% of atoms held and Si outermost. In rev-vdW-DF2 it had the lowest surface energy, by only 1 to 3%, of 24 endings of 6 low-index faces that aren't polar, each in its smallest cell, at chemical potentials midway between those of the film's equilibria with its two neighbouring solids. In rev-vdW-DF2's tests of this slab with Cl, CO and an adatom, a finer k-mesh than the energies' moved an energy of adsorption by up to 0.006 eV (0.5%), a wider cell (where the site was the same) by 0.01 eV (1.0%), and more held layers by 0.03 eV (2.5%), where the percentages are of those energies' mean size.", "method": "Plane-wave PAW DFT. rev-vdW-DF2 made the structures and vibrations, from starts that learned potentials proposed, and r²SCAN+rVV10, optB88-vdW and RPBE are single points on those structures. optB88-vdW is close kin to rev-vdW-DF2, so their agreement shows little, and RPBE has no dispersion, so it binds large fragments too weakly. A star marks what is adsorbed. Each fragment is alone in its cell on a clean face, where a film that grows is crowded and rough. Energies are electronic, with no zero-point energy unless they say so. The slab is Nb27Si60, with its lowest 45 atoms held, in a cell of 1.53 nm² by 25 Å, with a dipole correction. Its k-mesh is 2×2 shifted for structures and 3×3 shifted for energies, which are extrapolated from a Gaussian smearing of 0.2 eV. Each energy had a search for lower electronic states. rev-vdW-DF2's also tested for a magnet, and the other methods have spin only where it found one. Free molecules and solids were relaxed in rev-vdW-DF2 too, in cells and meshes of their own, and each method has one cutoff for them and the slab. Atoms count as bonded within 1.22 times the sum of their covalent radii plus 0.1 Å, and hollows of different stacking aren't told apart. Wavenumbers are with the slab held still, so by the reduced mass the stretch of a bond to one of its atoms is too low, by up to about half where that atom is much the lighter.", "search": "The learned potential PET-MAD relaxed 112 starts, which were made by docking it at random sites. It then tried 64 changes to the lowest. Another learned potential relaxed 144 more starts. DFT relaxed 5 of the proposed structures.", "known_errors": ["Against 9 binding energies of H, O and small molecules on Ru, Rh and Ir, derived from measurements, the mean absolute error was 0.33 eV (29% of the mean size) in rev-vdW-DF2, 0.49 (43%) in r²SCAN+rVV10, 0.33 (29%) in optB88-vdW and 0.29 (25%) in RPBE. In rev-vdW-DF2, all of them were too strong. RPBE's error is mostly that of NH₃ and two alkanes, which it binds too weakly or not at all. In rev-vdW-DF2, 7 differences between them of over 0.2 eV (0.61 on average) were 25% off, and 100% had the right sign. So rev-vdW-DF2 missed our pass mark (0.2 eV and 25%, with differences under 50% off and 85% right in sign). Trends between faces are barely tested. No measured case had a halogen, a precursor or a large ligand, or was on Mo or a compound.", "In all 26 whole reactions that were checked against tabulated enthalpies (of metal halides, carbonyls and RuO₄), all four methods put the way from the gaseous precursor to the film too far uphill, by a mean 1.6 to 1.9 eV a molecule (47% to 57% of the mean size). Their spread doesn't show this error, and how it's shared among the steps is unknown.", "A random 75 early fragments were searched again, about three times as hard and from another seed. In rev-vdW-DF2 that found a state over 0.1 eV lower (3% of a mean formation energy) in 6 of them, by at most 0.8 eV. The larger ones among them had had about 50 to 65 starts on PET-MAD, where later ones have 112."], "formation_energy_eV": {"reaction": "Nb(solid) + CH4(g) + H2O(g) → Nb(CH3O)* + 1.5 H2(g)", "rev-vdW-DF2": -0.52, "r²SCAN+rVV10": -0.62, "optB88-vdW": -0.56, "RPBE": -0.3, "range": "0.32 eV, 64% of their mean size (0.10 eV without RPBE)", "signs": "agree"}, "in_rev-vdW-DF2": {"bonded": "Nb to 2 Nb and 5 Si", "bonds_to_the_slab_Å": {"Nb1–Si(s)": [2.57, 2.62, 2.66, 2.7, 2.79], "Nb1–Nb(s)": [3.23, 3.24]}, "own_bonds_Å": {"C2–H3": 1.1, "C2–H4": 1.1, "C2–H5": 1.1, "Nb1–O6": 1.88, "C2–O6": 1.41}, "bader_charge_e": 0.73, "bader_charges_e": {"Nb1": 1.23, "C2": 0.53, "H3": 0.03, "H4": 0.03, "H5": 0.03, "O6": -1.12}, "work_function_eV": {"clean": 4.98, "with_it": 4.41}, "d_band_centre_of_the_bonded_atoms_when_clean_eV": 0.64, "largest_move_of_a_slab_atom_Å": 0.31, "wavenumbers_cm-1": "14i 42 54 110 141 168 178 221 501 1124 1129 1131 1423 1435 1436 2921 2989 2993", "poses_and_their_eV_above_it_on_the_structures_mesh": [["Nb to 2 Nb and 5 Si", 0.0], ["Nb to 2 Nb and 6 Si", 0.32]], "structure_Å": "Nb1 0.00 0.00 0.98; C2 0.62 -0.54 4.16; H3 1.69 -0.33 4.30; H4 0.03 0.11 4.82; H5 0.42 -1.59 4.41; O6 0.25 -0.30 2.82; Si(s) -0.22 0.16 -1.63; Nb(s) 0.55 2.69 -0.72; Nb(s) -2.64 -0.80 -0.71; Si(s) 1.62 -1.41 -0.65; Si(s) 2.29 0.92 0.00; Si(s) -0.81 -2.48 -0.01; Si(s) -1.83 1.57 0.09"}, "run_times": ["a search for a fragment's poses with the learned potential PET-MAD (93 atoms): 643 s on 16 vCPUs (Intel Xeon).", "relaxations with a learned potential, and not DFT (93 atoms): 27 s on one shared H100.", "rev-vdW-DF2 relaxation of a slab, 6 runs (87 to 93 atoms): 33 to 714 s each on 16 vCPUs (AMD EPYC, Intel Xeon).", "rev-vdW-DF2 single point on a slab, with a search for lower electronic states, 3 runs (87 to 93 atoms): 16 to 225 s each on 16 vCPUs (AMD EPYC).", "r²SCAN+rVV10 single point on a slab, with a search for lower electronic states, 2 runs (87 to 93 atoms): 89 to 116 s each on 16 vCPUs (AMD EPYC).", "optB88-vdW single point on a slab, with a search for lower electronic states, 2 runs (87 to 93 atoms): 48 to 72 s each on 16 vCPUs (AMD EPYC).", "RPBE single point on a slab, with a search for lower electronic states, 2 runs (87 to 93 atoms): 24 to 39 s each on 16 vCPUs (AMD EPYC).", "rev-vdW-DF2 force constants of an adsorbate by finite differences in the DFT code (93 atoms): 1,492 s on 16 vCPUs (Intel Xeon)."]}